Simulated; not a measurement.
{"formula": "Y2Cr4Ge3C3", "space_group": "C2/c", "property": "relaxed structure and formation energy", "method": {"name": "r²SCAN", "program": "dft", "known_error": "On magnetic metals in our tests, it missed measured formation enthalpies by 0.08 eV per atom and volumes by 2% on average. Its competing phases and elements may have used any of our builds. Put on one zero, their energies agreed within 0.13 meV per atom in nine of ten, but about one magnetic run in fifty ended in another state."}, "notes": ["A learned potential took the relaxation's first steps, and DFT finished it. No distortion of lower symmetry was looked for, except any that an order of spins or orbitals brings, so the crystal may be unstable against one.", "The hull is built from a list of measured and predicted phases of these elements, in the same method. Most of those were relaxed by a learned potential and then loosely by DFT, which in a few left the potential's cell as it was.", "In our tests the cohesive energies of 22 transition metals missed by 0.4 eV per atom on average, and a compound carries its elements' errors in proportion.", "A label such as Cr1 counts that element's sites, in the structure's order.", "Our list of phases has no other structure of this formula, so none was compared.", "r²SCAN puts the magnetic metals Cr, Fe and Co too low in energy beside many of their compounds, so one that has been made can seem unstable, most of all where that element is among its competing phases. In our tests, the formation energies of CoSb, Co₂P, Zr₂Co, HfCo₂, FeGe, FeSi and Cr₃Si lay about 0.1 to 0.2 eV per atom above measured ones, but those of Pt's alloys with Cr or Fe (CrPt₃, FePt, FePt₃ and Fe₃Pt) lay about as far below.", "r²SCAN can give a metal moments that are too large, or that the real one lacks, and can choose the wrong order."], "caution": "Some of these results are doubtful; see the notes after them.", "structure": {"cell": {"a": 9.387, "b": 5.417, "c": 13.329, "beta": 103.23}, "sites": [["Y", "8f", 0.0409, 0.0789, 0.8841], ["Cr", "8f", 0.1083, 0.4065, 0.0763], ["Cr", "8f", 0.23, 0.4226, 0.4239], ["Ge", "4e", 0, 0.4377, 0.25], ["Ge", "8f", 0.2413, 0.1591, 0.2506], ["C", "4c", 0.25, 0.25, 0], ["C", "8f", 0.09, 0.2697, 0.5001]], "relaxed_in": "r²SCAN", "before_relaxation": {"source": "a calculated one from the Open Quantum Materials Database", "space_group": "C2/c", "cell": {"a": 9.273, "b": 5.385, "c": 13.213, "beta": 103.39}, "sites": [["Y", "8f", 0.0397, 0.0797, 0.8806], ["Cr", "8f", 0.1071, 0.406, 0.0725], ["Cr", "8f", 0.2312, 0.4225, 0.4276], ["Ge", "4e", 0, 0.4293, 0.25], ["Ge", "8f", 0.2442, 0.1589, 0.2495], ["C", "4c", 0.25, 0.25, 0], ["C", "8f", 0.0898, 0.2692, 0.5]]}}, "values": {"formation_energy_eV_per_atom": -0.318, "energy_above_hull_meV_per_atom": 28, "cohesive_energy_eV_per_atom": 5.04, "band_gap_eV": 0.0, "states_at_fermi_level_per_eV_per_atom": 0.19, "unenhanced_sommerfeld_coefficient_mJ_per_K2_per_mol_of_atoms": 0.45, "density_g_per_cm3": 6.44, "volume_Å3_per_atom": 13.75, "magnetic_order": "antiferromagnetic", "kind_of_order_is_decided_in_this_method": true, "net_moment_μB_per_formula_unit": 0.0, "dimensions_of_bonding": 3, "is_polar": false, "nearest_neighbours_Å": {"Cr–C": 2.01, "Y–C": 2.39, "Ge–Ge": 2.71}, "neighbours": {"Y": "3 C (1 at 2.39, 1 at 2.41 and 1 at 2.42 Å), 8 Cr at 3.06 to 3.22 Å, 6 Ge at 3.12 to 3.33 Å and 2 Y at 3.46 and 3.48 Å", "Cr1 and Cr2": "3 C at 2.01 to 2.05 Å, 5 Cr at 2.71 to 3.18 Å, 3 Ge at 2.72 to 2.78 Å and 4 Y at 3.06 to 3.22 Å", "Ge1 and Ge2": "4 Ge at 2.71 to 2.72 Å, 4 Cr at 2.72 to 2.78 Å and 4 Y at 3.12 to 3.33 Å", "C1 and C2": "4 Cr at 2.01 to 2.05 Å and 2 Y at 2.39 to 2.42 Å [CCr₄Y₂ octahedron, angles 84 to 103°]"}, "lowest_mixture_of_other_formulas": [{"formula": "Cr3C2", "space_group": "Pnma", "share_of_atoms": 0.556, "formation_energy_eV_per_atom": -0.004, "structure_is_from": "the Materials Project"}, {"formula": "Y2Ge3", "space_group": "Fmmm", "share_of_atoms": 0.417, "formation_energy_eV_per_atom": -0.826, "structure_is_from": "our own calculations"}, {"formula": "C", "share_of_atoms": 0.028}], "energy_above_that_mixture_meV_per_atom": 28}, "notes_on_the_results": {"notes": ["The states at the Fermi level are averaged over about 0.1 eV. Its bands overlap so little that this average may be what gives it most of them, so they and the Sommerfeld coefficient are only rough.", "Through its 3 C, Y shares edges with 1 Y and 2 Cr, and corners with 1 Y (Y–C–Y 180°) and 8 Cr. Through its 3 C, each Cr shares edges with 1 Y and 2 Cr, and corners with 4 Y and 5 Cr (Cr–C–Cr 96 to 180°). That count leaves out Ge.", "The formation energy is relative to hcp Y (ferromagnetic in r²SCAN, unlike the real metal; the moments lower that metal by about 40 meV per Y atom), antiferromagnetic bcc Cr, diamond Ge and graphite.", "It has no gap, as the valence and conduction bands overlap, by at least 0.12 eV."]}, "run_times": {"relaxation_and_ground_state": ["The learned potential PET-OMat, first guess at the structure, which DFT may not use (24 atoms): 7 s on 4 vCPUs (Intel Xeon).", "r²SCAN single point, 63 runs: from 7 s (24 atoms, 144 k-points, light settings) to 8.1 min (24 atoms, 144 k-points, spin-polarised, light settings) on 16 vCPUs, summing to 90 min.", "r²SCAN relaxation, 3 runs (spin-polarised): from 47 s (48 atoms, 60 k-points, 7 steps) to 1.8 min (24 atoms, 144 k-points, 10 steps) on 16 vCPUs, summing to 4.3 min.", "r²SCAN single point with band energies, 3 runs (24 atoms, 288 k-points, spin-polarised): from 85 s (bands at 102 k-points) to 4.2 min (bands at 219 k-points) on 16 vCPUs, summing to 7.5 min.", "Together these used 27 vCPU-hours."]}}